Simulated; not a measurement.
{"formula": "BaSrPuN3", "space_group": "C2/c", "property": "magnetic ground state among collinear orders", "method": {"name": "r²SCAN", "program": "dft", "known_error": "On compounds of Ce, Yb and the actinides in our tests, it told rightly whether a magnet has a net moment or is an antiferromagnet in 29 of 41, and gave moments to 30 of 43 that have no magnetic order."}, "notes": ["The moments are spins alone, and a site's is that within a sphere whose radius is about 0.4 of its atom's shortest bond.", "A label such as N1 counts that element's sites, in the structure's order.", "The values with spin–orbit coupling rest on a further run, with no atom moved and the spins started along c. All the others leave it out. A small change in an actinide's spin doesn't show that the coupling matters little.", "A partly filled 5f shell has several states in r²SCAN, and a calculation can end in one that is up to 0.1 eV per atom above the lowest, with another gap and another ranking of the magnetic orders.", "The moments on plutonium are the spins alone, without the orbital moment, which opposes the spin and is usually as large or larger. The real moments on plutonium, and their order, may be quite different, or they may vanish.", "r²SCAN puts the filled 5f levels of plutonium too high and the empty ones too low, so the real gap may be much wider than r²SCAN's."], "caution": "Some of these results are doubtful; see the notes after them.", "values": {"magnetic_order": "ferromagnetic", "kind_of_order_is_decided_in_this_method": true, "net_moment_μB_per_formula_unit": 3.0, "magnetisation_T": 0.3, "site_moments_μB": {"Pu": 2.89, "N1": -0.16, "N2": -0.2}, "with_spin_orbit": {"sizes_of_spin_moments_μB": {"Pu": 2.7, "N": 0.16}, "net_spin_moment_μB_per_formula_unit": 2.87}, "without_it_on_the_same_k_points": {"sizes_of_spin_moments_μB": {"Pu": 2.89, "N": 0.19}, "net_spin_moment_μB_per_formula_unit": 3.0}, "list_of_orders": [{"order": "parallel spins", "energy_meV_per_magnetic_atom": 0}, {"order": "spins opposed in none of the Pu–Pu pairs at 3.43 Å, all at 6.16 Å and half at 6.23 Å", "energy_meV_per_magnetic_atom": 1.0}, {"order": "spins opposed in none of the Pu–Pu pairs at 3.43 Å, none at 6.16 Å and all at 6.23 Å", "energy_meV_per_magnetic_atom": 3.6}, {"order": "spins opposed in 1/4 of the Pu–Pu pairs at 3.43 Å, all at 6.16 Å and 1/4 at 6.23 Å", "energy_meV_per_magnetic_atom": 19.8}, {"order": "spins opposed in all of the Pu–Pu pairs at 3.43 Å, all at 6.16 Å and half at 6.23 Å", "energy_meV_per_magnetic_atom": 73}]}, "structure": {"cell": {"a": 6.161, "b": 12.805, "c": 6.069, "beta": 99.38}, "sites": [["Ba", "4e", 0, 0.2438, 0.25], ["Sr", "4e", 0, 0.5761, 0.25], ["Pu", "4e", 0, 0.9377, 0.25], ["N", "4e", 0, 0.7717, 0.25], ["N", "8f", 0.2097, 0.0446, 0.5068]], "relaxed_in": "r²SCAN", "starting_structure": "a calculated one from the Alexandria database"}, "ground_state": {"method": "r²SCAN", "program": "dft", "energy_above_hull_meV_per_atom": 70}, "notes_on_the_results": {"notes": ["By their coarse meshes of k-points, the list's energies can be several meV off.", "This is the lowest state found from 12 collinear starts. The list's distances and energies, per Pu, are from rougher runs with fewer k-points, on the structure relaxed from parallel spins. With the full k-points, and relaxed only where that promised a gain, the best other state lies 1.1 meV per Pu higher. The list leaves out further states, from +39 up."]}}